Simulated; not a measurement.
{"formula": "LaTa2Ni9", "space_group": "R-3m", "property": "optical response and colour of a metal", "method": {"name": "r²SCAN", "program": "dft", "known_error": "In our tests on 21 metals, its reflectance near 633 nm missed the measured one by 4 percentage points in the median, but by 19 to 28 in copper, TiN and AuAl₂, and in an earlier test by 38 in VN."}, "notes": ["The spectrum is that of independent particles, without local fields or spin–orbit coupling. The free electrons' damping isn't calculated, but taken as 0.1 eV. The transitions between bands are smeared by 0.1 eV, and their lifetimes, which would smooth peaks and dips, are left out.", "A reflectance is a flat surface's at normal incidence, and the colour is that of its mirror reflection in daylight. They and ε are means over polarisations. The film is free-standing and has that mean ε, and the sunlight is AM1.5G. The sphere is far smaller than the wavelength, and a value for a range is a mean over photon energy.", "r²SCAN misplaces the f levels of La, so the transitions from or to them are unreliable.", "The lowest plasmon is taken as the first energy at which ε₁ rises through zero with an ε₂ under 2, or under 5 if that zero is sharp. The strongest peak of energy loss can lie far higher. Over 8 eV ε₁ often grazes zero, so the plasmon can be many eV wide, and another zero could have counted. Its energy hasn't been tested against measurement."], "structure": {"cell": {"a": 4.817, "c": 23.521}, "sites": [["La", "3a", 0, 0, 0], ["Ta", "6c", 0, 0, 0.1439], ["Ni", "3b", 0, 0, 0.5], ["Ni", "6c", 0, 0, 0.3334], ["Ni", "18h", 0.1638, 0.8362, 0.2449]], "relaxed_in": "r²SCAN", "starting_structure": "a guess, made by putting other elements into a known structure and scaling its cell"}, "values": {"unscreened_plasma_energy_of_free_electrons_eV": 2.56, "least_unscreened_plasma_energy_over_polarisations_eV": 2.41, "polarisation_of_plasmon_and_onset": "along c", "lowest_plasmon_eV": 14.03, "interband_onset_eV": null, "reflectance_percent": {"450 nm": 61, "550 nm": 67, "633 nm": 67, "650 nm": 68}, "permittivity_at_633_nm": {"ε1": -12, "ε2": 30}, "interband_ε2": {"0.5 eV": 111, "0.75 eV": 77, "1 eV": 69, "1.25 eV": 52, "1.5 eV": 44, "2 eV": 29, "3 eV": 14, "5 eV": 8.3}, "plasmonic_quality_−ε1/ε2_at_633_nm": 0.39, "colour_CIELAB": {"L*": 85, "a*": -2, "b*": 5, "C*": 5}, "sunlight_absorbed_by_an_opaque_piece_percent": 32, "daylight_through_a_10_nm_film_percent": 16, "width_of_hyperbolic_range_eV": 0.0, "absorption_of_a_small_sphere_in_water_um2_per_um3": {"400 to 700 nm": 14, "700 to 1350 nm": 2.9}, "mean_interband_ε2_from_800_to_2500_nm": 68}, "ground_state": {"method": "r²SCAN", "program": "dft", "energy_above_hull_meV_per_atom": 104, "magnetic_order": "none"}, "notes_on_the_results": {"notes": ["The free electrons' plasma energy is 2.56 eV (2.4 across c and 2.9 along c). The plasmon is given for light polarised along c, where the crystal conducts best. That polarisation's ε₁ first rises through zero at 0.55 eV, but with an ε₂ of 95 that is too damped to count as a plasmon. The lowest zero that is sharp, or has little loss, is the plasmon at 14.03 eV.", "For light polarised along c, the ε₂ of the transitions between bands is already over 1 at 0.3 eV, the lowest energy that is looked at, so no onset is given. A clear window, in which it stays under 1 just above the plasmon, is looked for only where the plasmon lies under 5 eV.", "At 633 nm, depending on the polarisation, it reflects 69% across c and 63% along c, a contrast of 6 points.", "The absorption of a small sphere of it in water has no strong, clear peak between 0.5 and 5 eV, but rises to 66 μm² per μm³ by 5 eV. The sphere's plasmon needs ε₁ near −3.5 and a small ε₂.", "From 0.91 eV to 1.36 eV, ε₁ is negative for one polarisation and positive for another, and that is the widest of several such stretches. But to count as hyperbolic it has to be larger in size than ε₂ in both, and no such range is 0.05 eV wide. Within that stretch it comes nearest at 0.95 eV, where ε is 3.7 + 66i across c and −6.0 + 87i along c."]}, "run_times": {"this_property": ["r²SCAN single point with independent-particle optics (12 atoms, 500 k-points, 219 bands, k·p interpolation between the k-points): 2.9 min on 4 vCPUs (AMD EPYC)."]}}